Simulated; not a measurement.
{"material": "amorphous Hf₄₉Ti₂₆Al₁₈Sc₇ oxide", "family": "amorphous high-κ oxides", "design": {"base": "Hf", "second": "Al", "second_percent": 18, "third": "Ti", "third_percent": 26, "fourth": "Sc", "fourth_percent": 7, "nitrogen": 0}, "nominal_atomic_percent": {"Al": 6.26, "Hf": 17.04, "O": 65.22, "Sc": 2.43, "Ti": 9.04}, "method": "The learned potential PET-MAD-S 1.6 cooled 6 melts of about 100 atoms (starting temperature 3700 to 4500 K) at 81 to 99 K/ps, with its pressure corrected to DFT's, to 45% of their starting temperature, and then to 300 K in a few ps. r²SCAN+rVV10 then relaxed each glass's atoms and volume at 0 K. Springs kept the hot anions from pairing. So fast a quench leaves more disorder than a real glass has, and the composition may really crystallise or unmix. VASP then calculated the cells in r²SCAN+rVV10 at one k-point, without spin. A cell counts as relaxed if no force is over 0.15 eV/Å. A learned potential proposes how the ions follow a strain or a field, and directions in which it slides are pinned. That can leave one cell's modulus a fifth too high. The moduli are Voigt's averages, an upper bound. Neighbours are counted within 1.32 times the cation's usual distance to its three nearest anions, and their means are over the cations. The mean bond length averages each kind of bond's median. The formation energy is from the elements' crystals and molecules, whose runs had their own cutoff and k-meshes, with no correction. The electrons' responses are plain r²SCAN's. The spectrum is of independent electrons on a finer mesh, with the empty bands raised by HSE06's shift. Tauc's line is fitted where α is 30,000 to 200,000 per cm, and no gap is given where it ends well below the cells' lowest transitions. The index is at 633 nm, from ε∞ in a finite field, with that spectrum's dispersion.", "check_against_measurements": {"summary": "Against measurements on dense films and bulk glasses of oxides and oxynitrides, this method's mean error, and its root-mean-square error in a change, were: density 1% low and 5% (45 cases); Young's modulus 18% low and 21% (29 cases); index 1% high and 3% (34 cases); dielectric constant κ 3% low and 37% (76 cases); Tauc gap 13% low and 23% (31 cases, and 1 with no value). Over amorphous materials of all sorts, they were 1% high and 2% for 50 bond lengths, and 1% high and 13% for 53 coordination numbers. No formation energy or thermal conductivity was compared.", "properties": {"density": {"bar": "met", "least_change_taken_as_resolved": "12%"}, "Young's modulus": {"bar": "missed, with an error in a change of 21% (23% among films), against a bar of 11% and 64% for predicting no change", "least_change_taken_as_resolved": "26%"}, "refractive index": {"bar": "missed, with an error in a change of 4.1% among films, against a bar of 3.5% and 19% for predicting no change", "least_change_taken_as_resolved": "7%"}, "dielectric constant κ": {"bar": "missed, with an error in a change of 37% (45% among films), against a bar of 15% and 90% for predicting no change", "least_change_taken_as_resolved": "57%"}, "Tauc gap": {"bar": "missed, with an error in a change of 23%, against a bar of 9% and 39% for predicting no change", "least_change_taken_as_resolved": "26%"}, "mean bond length": {"bar": "missed, with an error in a change of 2.7% among films, against a bar of 2% and 22% for predicting no change", "least_change_taken_as_resolved": "4%"}, "mean coordination number": {"bar": "missed, with an error in a change of 13% (15% among films), against a bar of 10% and 69% for predicting no change", "least_change_taken_as_resolved": "17%"}}}, "density_g_per_cm3": {"mean": 6.869, "standard_error": 0.056, "cells": 6}, "youngs_modulus_gpa": {"mean": 151.602, "standard_error": 6.84, "cells": 6}, "refractive_index": {"mean": 2.123, "standard_error": 0.005, "cells": 4}, "static_dielectric_constant": {"mean": 19.796, "standard_error": 0.348, "cells": 4}, "tauc_gap_ev": {"mean": 4.303, "standard_error": 0.049, "cells": 4}, "mean_coordination": {"mean": 5.942, "standard_error": 0.051, "cells": 6}, "mean_bond_length_angstrom": {"mean": 2.019, "standard_error": 0.005, "cells": 6}, "formation_energy_ev_per_atom": {"mean": -3.542, "standard_error": 0.006, "cells": 6}, "reuss_lower_bound_on_youngs_modulus_gpa": 138.123, "neighbours": {"Al": {"O": {"number": 4.921, "median_distance_angstrom": 1.827}}, "Hf": {"O": {"number": 6.471, "median_distance_angstrom": 2.105}}, "O": {"Al": {"number": 0.479, "median_distance_angstrom": 1.827}, "Hf": {"number": 1.692, "median_distance_angstrom": 2.105}, "Sc": {"number": 0.223, "median_distance_angstrom": 2.116}, "Ti": {"number": 0.774, "median_distance_angstrom": 1.924}}, "Sc": {"O": {"number": 6.214, "median_distance_angstrom": 2.116}}, "Ti": {"O": {"number": 5.593, "median_distance_angstrom": 1.924}}}, "spectrum": {"note": "Near and below the gap it includes the defect states that so fast a quench leaves.", "photon_energy_ev": [3.3, 3.8, 4.3, 4.8, 5.3, 5.8, 6.3, 6.8, 7.3], "epsilon_2": [0.0, 0.0, 0.008, 0.377, 1.321, 2.169, 2.674, 3.23, 3.98]}, "notes_on_the_results": {"remarks": ["HSE06's highest filled and lowest empty levels at Γ, which may be a defect's, lie 4.52, 4.48, 4.41, 4.00 eV apart in the cells. It puts the six levels on each side of the gap 1.24 eV further apart, on average, than r²SCAN does.", "Tauc's line is fitted to the cells' mean r²SCAN spectrum of independent electrons, raised by that much, where α is 30,000 to 200,000 cm⁻¹. α first reaches 10,000 cm⁻¹ at 4.60 eV and 100,000 cm⁻¹ at 5.15 eV.", "The cells' own indices are 2.119, 2.110, 2.135, 2.130, and those cells' mean density is 6.896 g/cm³."]}, "run_times": ["melt and quench on the learned potential PET-MAD-S 1.6 (with VASP's single points, to correct its pressure), 6 runs (98 to 103 atoms): 6,784 to 7,699 s each on 4 vCPUs (AMD EPYC).", "r²SCAN+rVV10 relaxation in VASP, 6 runs (98 to 103 atoms): 828 to 2,090 s each on 16 vCPUs (AMD EPYC, Intel Xeon).", "r²SCAN response to a field in VASP, 4 runs (98 to 103 atoms): 935 to 2,497 s each on 16 vCPUs (AMD EPYC, Intel Xeon).", "r²SCAN+rVV10 force constants in VASP, 4 runs (98 to 103 atoms): 772 to 1,124 s each on 16 vCPUs (AMD EPYC).", "r²SCAN+rVV10 elastic constants in VASP, 6 runs (98 to 103 atoms): 1,103 to 4,083 s each on 16 vCPUs (AMD EPYC, Intel Xeon).", "HSE06 levels in VASP, 4 runs (98 to 103 atoms): 168 to 290 s each on 16 vCPUs (AMD EPYC, Intel Xeon).", "r²SCAN optical spectrum in VASP, 4 runs (98 to 103 atoms): 540 to 622 s each on 16 vCPUs (AMD EPYC, Intel Xeon)."]}